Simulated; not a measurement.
{"formula": "NdAsO4", "space_group": "P2_1/c", "property": "electric field gradients and quadrupole couplings", "method": {"name": "r²SCAN", "program": "our DFT code", "known_error": "In our tests on 74 crystals, 83 quadrupole couplings of various elements lay typically 10% from the measured ones, and within 25% four times in five, though small ones can be far off."}, "notes": ["The gradients are for atoms at rest. Vzz is the tensor's principal value of largest size. A coupling is the size of eQVzz/h, for the isotope's tabulated quadrupole moment Q (Stone, IAEA, INDC(NDS)-0833, 2021). A site's number counts its element's sites in the structure's order.", "Any hyperfine field from the 4f moments of Nd is left out.", "The remaining notes are on the crystal's structure and ground state.", "A real form can lie above another if it is made at high pressure or temperature. DFT can also misrank two forms, as r²SCAN puts rutile above anatase, and hcp Co above bcc.", "Nd is calculated as trivalent, with its 4f electrons held in the core, so their moment and levels are left out. Its PAW file is pslibrary's, regenerated with an added f projector that was set by agreement with VASP.", "The gap in r²SCAN is usually too narrow, but the 4f levels that are left out, above all Pr's and Tb's, can really lie inside a wide gap, and make the real one narrower still."], "values": {"sites": {"Nd": {"Vzz_1e21_V_per_m2": null}, "As": {"Vzz_1e21_V_per_m2": -3.74, "asymmetry": 0.5, "Vzz_axis": "at 33° to its shortest bond (to O)", "isotope": "75As", "quadrupole_coupling_size_MHz": 28.1, "highest_NQR_line_MHz": 14.6}, "O1": {"Vzz_1e21_V_per_m2": 11.4, "asymmetry": 0.17, "isotope": "17O", "quadrupole_coupling_size_MHz": 7.04, "highest_NQR_line_MHz": 2.1}, "O2": {"Vzz_1e21_V_per_m2": 12.5, "asymmetry": 0.19, "isotope": "17O", "quadrupole_coupling_size_MHz": 7.72, "highest_NQR_line_MHz": 2.3}, "O3": {"Vzz_1e21_V_per_m2": 11.4, "asymmetry": 0.12, "isotope": "17O", "quadrupole_coupling_size_MHz": 7.04, "highest_NQR_line_MHz": 2.1}, "O4": {"Vzz_1e21_V_per_m2": 12.6, "asymmetry": 0.14, "isotope": "17O", "quadrupole_coupling_size_MHz": 7.8, "highest_NQR_line_MHz": 2.33}}}, "structure": {"cell": {"a": 6.692, "b": 7.127, "c": 8.307, "beta": 126.28}, "sites": [["Nd", "4e", 0.1849, 0.1519, 0.2811], ["As", "4e", 0.3106, 0.6619, 0.1975], ["O", "4e", 0.1075, 0.6573, 0.6084], ["O", "4e", 0.1731, 0.0038, 0.7463], ["O", "4e", 0.3483, 0.6064, 0.0191], ["O", "4e", 0.3931, 0.212, 0.1154]], "relaxed_in": "r²SCAN", "starting_structure": "a calculated one from the Materials Project"}, "ground_state": {"method": "r²SCAN", "program": "our DFT code", "energy_above_hull_meV_per_atom": 9, "magnetic_order_without_4f_moments": "none"}, "notes_on_the_results": {"notes": ["In 10²¹ V/m², Vzz comes out as +12.6 (asymmetry 0.30) at Nd. That isn't given as a value, since the 4f electrons are frozen as a round shell, which leaves out their own gradient.", "By Löwdin's projections, As's p orbital along the axis of Vzz holds 0.67 electrons, and the two across it 0.67 each on average. These counts move charge from anions to cations, so they compare only between sites with like neighbours, and to about 0.03 electron. In our tests an imbalance of under 0.2 electron followed the gradient poorly.", "The remaining notes are on the crystal's structure and ground state.", "The crystal lies 9 meV per atom above another structure of this formula, one from the Materials Project in space group I4_1/a."]}, "run_times": {"this_property": ["Our DFT code, r²SCAN single point with electric field gradients (24 atoms, 126 k-points): 10 s on 16 vCPUs (AMD EPYC).", "Our DFT code, r²SCAN single point (24 atoms, 126 k-points): 10 s on 16 vCPUs (AMD EPYC).", "Together these used 5.3 vCPU-minutes."]}}